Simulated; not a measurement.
{"formula": "NiTa2Te2O10", "space_group": "P-1", "property": "effective masses", "method": {"name": "r²SCAN+U without spin–orbit coupling or phonons, as the bare bands' conductivity masses, averaged over each edge's carriers at 300 K", "program": "The DFT code and BoltzTraP2 26.3.1"}, "notes": ["A carrier's mass is the harmonic mean over directions.", "The distance to the next band is the least at one k-point, among the states within 0.1 eV of the edge.", "Spin–orbit coupling on its heavy atoms can change the masses markedly.", "The moments are held in their order, which a real crystal may have lost at 300 K. Another order, even of nearly the same energy, can halve or double a heavy mass.", "Values are capped at 50 mₑ. A heavier mass is only rough, and the interpolation's noise can make it far too light.", "These masses can depend strongly on the U, and with the same U two codes differed by a quarter in one of our tests. Real carriers in such a crystal may hop as small polarons, which are left out.", "The remaining notes are on the crystal's structure and ground state.", "In our tests on oxides of divalent Mn or Ni, the gap in r²SCAN with a U was mostly too narrow, by up to 1.8 eV.", "r²SCAN+U can choose the wrong magnetic order, or give one to a crystal that really has none."], "caution": "Some of these results are doubtful; see the notes after them.", "structure": {"cell": {"a": 4.971, "b": 6.533, "c": 6.574, "alpha": 83.94, "beta": 71.57, "gamma": 68.77}, "sites": [["Ni", "1a", 0, 0, 0], ["Ta", "2i", 0.3518, 0.3853, 0.871], ["Te", "2i", 0.2727, 0.2024, 0.4042], ["O", "2i", 0.0161, 0.3009, 0.0343], ["O", "2i", 0.2766, 0.4017, 0.5978], ["O", "2i", 0.3068, 0.9679, 0.6686], ["O", "2i", 0.3261, 0.8723, 0.1617], ["O", "2i", 0.3993, 0.4135, 0.1776]], "relaxed_in": "r²SCAN+U (U = 2.4 eV on Ni)", "starting_structure": "a calculated one from the Open Quantum Materials Database"}, "values": {"electron_mass_mₑ": 1.4, "electron_masses_by_direction_mₑ": {"at 9° from [01−1]": 0.62, "at 5° from [011]": 2.6, "at 11° from the normal to the bc plane": 5.8}, "electron_density_of_states_mass_mₑ": 3.0, "effective_density_of_conduction_states_at_300_K_per_cm3": 1.3e+20, "distance_to_the_next_conduction_band_of_its_spin_eV": 0.02, "hole_mass_mₑ": 8.8, "hole_masses_by_direction_mₑ": {"at 8° from a": 4.1, "at 8° from the normal to the ac plane": 11, "at 3° from the normal to the ab plane": "over 50"}, "hole_density_of_states_mass_mₑ": 7.7, "effective_density_of_valence_states_at_300_K_per_cm3": 5.3e+20, "distance_to_the_next_valence_band_of_its_spin_eV": 0.05}, "ground_state": {"method": "r²SCAN+U", "program": "dft", "energy_above_hull_meV_per_atom": 24, "magnetic_order": "antiferromagnetic"}, "notes_on_the_results": {"notes": ["Holes: 4.07 mₑ at 8° from a, 11.2 at 8° from the normal to the ac plane and 130 at 3° from the normal to the ab plane, with a harmonic mean of 8.75. Their density-of-states mass, with all bands and valleys, is 7.67 mₑ. At the edge's own wavevector, the next band of its spin lies 0.12 eV lower. Among the states within 0.1 eV of the edge, that vertical distance falls to about 0.05 eV.", "The magnetic cell is twice as large as the crystal's primitive cell. That folds the bands, so the next band can be the same one, brought from another wavevector."], "on_the_method": {"known_error": "We have no test on magnets or on bands as narrow as its holes', whose masses depend strongly on the functional and the U, and whose real carriers often hop as small polarons."}}, "run_times": {"this_property": ["r²SCAN+U single point with band energies, 6 runs (30 atoms, 120 k-points, spin-polarised): from 28 s (bands at 1 k-point) to 1.8 min (bands at 320 k-points) on 16 vCPUs (AMD EPYC), summing to 7.8 min.", "BoltzTraP2, band interpolation and Boltzmann transport (30 atoms, 14 bands, 588 irreducible k-points): 7 s on 4 vCPUs (AMD EPYC).", "Together these used 2.1 vCPU-hours."]}}